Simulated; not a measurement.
{"formula": "TlRuF6", "space_group": "R-3m", "property": "refractive index and optical absorption", "method": {"name": "r²SCAN by independent particles, moved to HSE06's gap, without excitons, local fields, phonons or spin–orbit coupling", "program": "dft", "known_error": "We have no test on magnets, and in our tests on 54 other crystals with direct gaps over 1.2 eV, it missed the refractive index measured below the gap by 3% on average."}, "notes": ["In a magnet one shift for all transitions is crude, and those within an ion's own shell, which colour many such crystals, are missing. With Tl, spin–orbit coupling could lower the edge by anything from almost nothing to about 1.2 eV, and no value from this spectrum is corrected for that. If p, d or f levels of Tl form a band edge, spin–orbit coupling mixes them, which can brighten a weak or forbidden transition, though not one that parity forbids, and can shrink the spread between polarisations.", "Spin–orbit coupling, which is left out, may change the gap and this spectrum.", "The onsets share the error of HSE06's gap. In our one test on a magnet of a 4d or 5d metal HSE06's gap was about 2 eV wider than the measured one, and in 44 magnetic insulators of 3d metals it missed by 0.7 eV on average.", "The remaining notes are on the crystal's structure and ground state.", "The magnetic orders were compared without spin–orbit coupling, which is strong on Ru, and can change which is lowest.", "r²SCAN can choose the wrong magnetic order, or give one to a crystal that really has none."], "caution": "The crystal's structure or ground state is in some doubt; see the notes after the results.", "values": {"refractive_index_at_long_wavelengths": 1.83, "electronic_permittivity": 3.34, "refractive_index_at_589_nm": 1.91, "refractive_index_at_589_nm_by_polarisation": {"across c": 1.89, "along c": 1.96}, "birefringence_at_long_wavelengths": 0.042, "birefringence_at_589_nm": 0.071, "abbe_number": null, "onset_of_direct_absorption_at_1_per_μm_eV": 2.87, "onset_above_band_gap_eV": 0.17, "onset_of_direct_absorption_at_10_per_μm_eV": 3.03, "direct_absorption_at_589_nm_per_μm": 0, "efficiency_of_an_ideal_solar_cell_0.5_μm_thick_by_direct_absorption_percent": 6.6}, "structure": {"cell": {"a": 7.681, "c": 7.56}, "sites": [["Tl", "3a", 0, 0, 0], ["Ru", "3b", 0, 0, 0.5], ["F", "18h", 0.1134, 0.8866, 0.646]], "relaxed_in": "r²SCAN", "starting_structure": "a calculated one from the Alexandria database"}, "ground_state": {"method": "r²SCAN", "program": "dft", "energy_above_hull_meV_per_atom": 0, "magnetic_order": "antiferromagnetic"}, "notes_on_the_results": {"notes": ["Every transition is moved up by 1.01 eV, which makes the least direct gap 2.73 eV, as in HSE06. The band gap in HSE06 is 2.70 eV, and without phonons nothing is absorbed between the two.", "The transition across r²SCAN's least direct gap is weak: its Kane energy 2|p|²/m is 0.04 eV, as a mean over polarisations (0.07 across c and 0.00 along c). That is summed over the 2 transitions within about 0.03 eV of the lowest. The first transition at that point whose mean Kane energy is 1 eV or more lies 2.80 eV higher.", "Some polarisation reaches 1 per μm at 2.79 eV, and at 2.88 eV all of them do, a spread of 0.09 eV. By axis, it is first reached at 2.79 eV across c and 2.88 eV along c.", "Up to 10 eV, the mean ε₂, smoothed by 0.1 eV, has 6 peaks, of which the lowest in energy and the most prominent are 1.3 at 3.1 eV, 7.1 at 5.4 eV, 6.3 at 8.5 eV and 5.7 at 9.5 eV.", "The mean index rises by 0.0916 from 656 to 486 nm, for an Abbe number of 9.9, which doesn't count, since the crystal absorbs at or near those wavelengths.", "Sunlight (AM1.5G) offers 4.0 mA/cm² above the band gap of 2.70 eV, of which a film 500 nm thick on a mirror, with no reflection at its front, absorbs 3.0. With only the radiative loss of a perfect absorber with that gap, a film's efficiency would be 6.6%.", "The remaining notes are on the crystal's structure and ground state.", "The crystal's relaxation began in space group C2/m with 8 atoms in the primitive cell, and ended within 0.03 Å of the higher symmetry of space group R-3m.", "Without a U, the gap in r²SCAN of a compound with moments on an open d shell can be several times too narrow."]}, "run_times": {"this_property": ["HSE06 single point with band energies (16 atoms, 3×3×3 k-mesh, bands at 6 k-points, spin-polarised): 59 s on 16 vCPUs (Intel Xeon).", "r²SCAN single point with independent-particle optics (16 atoms, 180 k-points, 45-point k-mesh for the optics, 134 bands, k·p interpolation between the k-points, spin-polarised): 52 s on 16 vCPUs (Intel Xeon).", "r²SCAN single point with independent-particle optics (16 atoms, 180 k-points, 1 k-point for the optics, 35 empty bands, spin-polarised): 57 s on 16 vCPUs (Intel Xeon).", "Together these used 45 vCPU-minutes."]}}